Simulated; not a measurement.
{"formula": "Ba4CaSn3O12", "space_group": "Im-3m", "property": "Bader charges", "method": {"name": "r²SCAN, with Bader's analysis of the density", "program": "our DFT code", "known_error": "In our tests on over 100 crystals, our DFT code's and VASP's mean charges of an element differed by 0.01 e in the median, and by about 0.3 e at most, in perchlorates, where our DFT code's match a calculation with all the electrons."}, "notes": ["A Bader charge is not an oxidation state: in a salt it's usually smaller, and in an alloy it also counts how the atoms share the space.", "Our own script averages the atoms' charges, and gives any maximum of the density on a bond between two like atoms of a non-metal or metalloid to those atoms.", "Electrons between the atoms, as in an electride, count as an atom's unless the density has a maximum there.", "The values leave out spin–orbit coupling.", "The remaining notes are on the crystal's structure and ground state.", "r²SCAN can give a metal moments that are too large, or that the real one lacks, and can choose the wrong order."], "caution": "The crystal's structure or ground state is in some doubt; see the notes after the results.", "values": {"mean_charges_e": {"Ba": 1.6, "Ca": 1.56, "Sn": 2.55, "O": -1.3}, "mean_basin_volumes_Å3": {"Ba": 23.0, "Ca": 10.4, "Sn": 9.6, "O": 14.1}}, "structure": {"cell": {"a": 8.435}, "sites": [["Ba", "8c", 0.25, 0.25, 0.25], ["Ca", "2a", 0, 0, 0], ["Sn", "6b", 0, 0.5, 0.5], ["O", "12d", 0.25, 0, 0.5], ["O", "12e", 0.2654, 0, 0]], "relaxed_in": "r²SCAN", "starting_structure": "a calculated one from the Alexandria database"}, "ground_state": {"method": "r²SCAN", "program": "our DFT code", "energy_above_hull_meV_per_atom": 83, "magnetic_order": "ferromagnetic"}, "notes_on_the_results": {"notes": ["The remaining notes are on the crystal's structure and ground state.", "The ground state's Fermi level lies about 0.3 eV below a gap of about 3.5 eV, with 2 holes between them for every 20 atoms. The crystal's carriers and moments are those of holes in its anions' p bands. A functional without exact exchange spreads such holes too far, and so can a hybrid on the same symmetric structure. A real crystal would probably trap them, on single anions or in bonds between two, and not be a magnetic metal."]}, "run_times": {"this_property": ["Our DFT code, r²SCAN single point with Bader charges (20 atoms, 8×8×8 k-mesh, spin-polarised): 64 s on 16 vCPUs (Intel Xeon)."]}}